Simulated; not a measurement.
{"formula": "LuRuGe", "space_group": "Pnma", "property": "plasma frequency and Fermi velocity", "method": {"name": "r²SCAN", "program": "The DFT code and BoltzTraP2 26.3.1", "known_error": "In our tests on 28 metals, its plasma frequencies missed the measured ones by 13% in the median and were mostly too high, most of all in the magnets Fe and FeSn, at 1.7 and 2.6 times the measured."}, "notes": ["BoltzTraP2 interpolated the bands from 440 irreducible k-points. The sums over the Fermi surface are at 300 K, without spin–orbit coupling. The plasma frequency is Drude's, unscreened. All electrons are taken to have one mean free path λ, which isn't calculated. Correlations that make electrons heavier are left out.", "The remaining notes are on the crystal's structure and ground state.", "A real form can lie above another if it is made at high pressure or temperature. DFT can also misrank two forms, as r²SCAN puts rutile above anatase, and hcp Co above bcc."], "structure": {"cell": {"a": 6.881, "b": 4.314, "c": 7.196}, "sites": [["Lu", "4c", 0.0082, 0.25, 0.1917], ["Ru", "4c", 0.3436, 0.25, 0.9389], ["Ge", "4c", 0.206, 0.25, 0.6087]], "relaxed_in": "r²SCAN", "starting_structure": "a measured one from the Crystallography Open Database"}, "values": {"plasma_frequency_eV": 3.26, "rms_fermi_velocity_1e5_m_per_s": 3.02, "resistivity_times_mean_free_path_1e-16_ohm_m2": 15.0, "lowest_plasma_frequency_eV": 2.27, "highest_plasma_frequency_eV": 4.13, "resistivity_times_mean_free_path_along_best_axis_1e-16_ohm_m2": 10.1, "resistivity_times_mean_free_path_along_worst_axis_1e-16_ohm_m2": 27.7}, "ground_state": {"method": "r²SCAN", "program": "dft", "energy_above_hull_meV_per_atom": 33, "magnetic_order": "none"}, "notes_on_the_results": {"notes": ["The plasma frequency is 4.13 eV along b, 3.10 along c and 2.27 along a, with a root mean square of 3.26. On their own k-mesh, these sums have 0.79 states per eV and atom at the Fermi level.", "The resistivity times λ is 10.1 × 10⁻¹⁶ Ω m² along b, 15.5 along c and 27.7 along a, with a harmonic mean of 15.0.", "The remaining notes are on the crystal's structure and ground state.", "The crystal lies 33 meV per atom above another structure of this formula, one built by analogy with a form of ScRuGe, in space group P-62m."]}, "run_times": {"this_property": ["r²SCAN single point with band energies, 5 runs (12 atoms, 224 k-points): from 12 s (bands at 72 k-points) to 43 s (bands at 320 k-points) on 16 vCPUs (AMD EPYC), summing to 2.2 min.", "BoltzTraP2, band interpolation and Boltzmann transport, 3 runs (12 atoms, 7 bands): from 3 s (72 irreducible k-points) to 4 s (440 irreducible k-points) on 4 vCPUs (AMD EPYC), summing to 10 s.", "Together these used 36 vCPU-minutes."]}}